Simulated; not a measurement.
{"formula": "Sc6RuSb2", "space_group": "P-62m", "property": "a calculation that gave no result", "of": {"calculation": "magnetocrystalline anisotropy", "settings": {"functional": "r2SCAN", "self-consistent": false}}, "method": {"name": "magnetocrystalline anisotropy, for the crystal as relaxed in r²SCAN", "program": "dft"}, "caution": "The crystal's structure or ground state is in some doubt; see the notes after the results.", "structure": {"cell": {"a": 7.653, "c": 3.955}, "sites": [["Sc", "3f", 0.3926, 0, 0], ["Sc", "3g", 0.7641, 0, 0.5], ["Ru", "1a", 0, 0, 0], ["Sb", "2d", "1/3", "2/3", 0.5]], "relaxed_in": "r²SCAN", "starting_structure": "a calculated one from the Open Quantum Materials Database"}, "ground_state": {"method": "r²SCAN", "program": "dft", "energy_above_hull_meV_per_atom": 12, "magnetic_order": "ferrimagnetic", "kind_of_order_is_decided_in_this_method": false}, "notes_on_the_results": {"notes": ["The anisotropy is not settled, since the spins' response to spin–orbit coupling could not be solved.", "The remaining notes are on the crystal's structure and ground state.", "The magnetic order is undecided, since the lowest states are too close to rank with confidence. DFT often gives a metal weak moments that the real one lacks, so this one's may not be real."]}, "run_times": {"this_calculation": ["r²SCAN single point with force-theorem magnetic anisotropy, stopped by an error (9 atoms, 250 k-points, spin-polarised): 79 s on 16 vCPUs (AMD EPYC)."]}}